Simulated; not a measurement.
{"formula": "BaSr2PbI8", "space_group": "P2/m", "property": "relaxed structure and formation energy", "method": {"name": "r²SCAN+rVV10", "program": "dft"}, "notes": ["A learned potential took the relaxation's first steps, and DFT finished it. No distortion of lower symmetry was looked for, except any that an order of spins or orbitals brings, so the crystal may be unstable against one.", "The values with spin–orbit coupling rest on a further run, with no atom moved. All the others leave it out. In our tests on four compounds of Pb, formation energies lay 0.12 eV per atom below measured enthalpies on average without the coupling, and 0.03 below with it.", "The hull is built from a list of measured and predicted phases of these elements, in the same method. Most of those were relaxed by a learned potential and then loosely by DFT, which in a few left the potential's cell as it was.", "Without spin–orbit coupling, which lowers free atoms of Tl, Pb, Bi and Po, the cohesive energy is too high.", "A label such as I1 counts that element's sites, in the structure's order.", "The formation energy is relative to bcc Ba, fcc Sr (ferromagnetic in r²SCAN+rVV10, unlike the real metal; the moments lower that metal by about 8 meV per Sr atom), fcc Pb and solid I₂.", "Our list of phases has no other structure of this formula, so none was compared.", "Without spin–orbit coupling, the gap in r²SCAN+rVV10 of a halide of Tl or Pb is typically about 10% too narrow.", "With spin–orbit coupling a gap in r²SCAN+rVV10 is usually too narrow, so it needn't be nearer the real one than the gap without."], "structure": {"cell": {"a": 7.399, "b": 9.796, "c": 7.796, "beta": 90.04}, "sites": [["Ba", "1a", 0, 0, 0], ["Sr", "2l", 0.5, 0.256, 0.5], ["Pb", "1b", 0, 0.5, 0], ["I", "2m", 0.2539, 0, 0.635], ["I", "2n", 0.2422, 0.5, 0.6518], ["I", "4o", 0.2582, 0.2639, 0.1484]], "relaxed_in": "r²SCAN+rVV10", "before_relaxation": {"source": "a calculated one from the Alexandria database", "space_group": "P2/m", "cell": {"a": 7.597, "b": 10.022, "c": 7.866, "beta": 90.02}, "sites": [["Ba", "1a", 0, 0, 0], ["Sr", "2l", 0.5, 0.2557, 0.5], ["Pb", "1b", 0, 0.5, 0], ["I", "2m", 0.2687, 0, 0.6447], ["I", "2n", 0.2552, 0.5, 0.6589], ["I", "4o", 0.2458, 0.2644, 0.1558]]}}, "values": {"formation_energy_eV_per_atom": -1.622, "energy_above_hull_meV_per_atom": 57, "cohesive_energy_eV_per_atom": 3.36, "band_gap_eV": 3.44, "gap_is_direct": true, "least_direct_gap_eV": 3.44, "density_g_per_cm3": 4.51, "volume_Å3_per_atom": 47.09, "magnetic_order": "none", "formation_energy_with_spin_orbit_eV_per_atom": -1.586, "band_gap_with_spin_orbit_eV": 2.7, "least_direct_gap_with_spin_orbit_eV": 2.72, "dimensions_of_bonding": 3, "is_polar": false, "nearest_neighbours_Å": {"Pb–I": 3.21, "Sr–I": 3.27, "Ba–I": 3.41}, "neighbours": {"Ba": "6 I (2 at 3.41 and 4 at 3.42 Å) [BaI₆ octahedron, angles 82 to 98°]", "Sr": "6 I (4 at 3.27 and 2 at 3.28 Å) [SrI₆ octahedron, angles 80 to 97°]", "Pb": "6 I (4 at 3.21 and 2 at 3.25 Å) [PbI₆ octahedron]", "I1": "2 Sr at 3.27 Å and 1 Ba at 3.41 Å", "I2": "1 Pb at 3.25 Å and 2 Sr at 3.28 Å", "I3": "1 Pb at 3.21 Å, 1 Sr at 3.27 Å and 1 Ba at 3.42 Å"}, "lowest_mixture_of_other_formulas": [{"formula": "SrI2", "space_group": "Pnma", "share_of_atoms": 0.375, "formation_energy_eV_per_atom": -1.944, "structure_is_from": "the Materials Project"}, {"formula": "Ba2SrI6", "space_group": "P-62m", "share_of_atoms": 0.375, "formation_energy_eV_per_atom": -2.047, "structure_is_from": "the Materials Project"}, {"formula": "PbI2", "space_group": "P6_3mc", "share_of_atoms": 0.25, "formation_energy_eV_per_atom": -0.732, "structure_is_from": "the Materials Project"}], "energy_above_that_mixture_meV_per_atom": 57}, "notes_on_the_results": {"notes": ["Through its 6 I, Ba shares edges with 2 Pb, and corners with 8 Sr. Through its 6 I, Sr shares edges with 2 Sr, and corners with 4 Ba and 4 Pb. Through its 6 I, Pb shares edges with 2 Ba, and corners with 8 Sr.", "No moments survive from a start with parallel spins.", "The band gap is direct, at the zone-boundary point k = (0.5, 0.5, 0). Here k is in the reciprocal axes of the conventional cell."], "on_the_method": {"known_error": "On compounds with a large volume per atom in our tests, it missed measured formation enthalpies by 0.06 eV per atom and volumes by 1.7% on average. Its competing phases and elements may have used any of our builds. Put on one zero, their energies agreed within 0.13 meV per atom in nine of ten, but about one magnetic run in fifty ended in another state."}}, "run_times": {"relaxation_and_ground_state": ["The learned potential PET-MAD, first guess at the structure, which DFT may not use (12 atoms): 12 s on 4 vCPUs (AMD EPYC).", "r²SCAN+rVV10 single point (12 atoms, 3×3×3 k-mesh, spin-polarised): 11 s on 16 vCPUs (Intel Xeon).", "r²SCAN+rVV10 single point (12 atoms, 12 k-points): 16 s on 4 vCPUs (Intel Xeon).", "r²SCAN+rVV10 relaxation, 2 runs (12 atoms): 18 s (3×3×3 k-mesh, 6 steps) and 23 s (72 k-points, 2 steps) on 16 vCPUs (Intel Xeon).", "r²SCAN+rVV10 single point with band energies, 2 runs (12 atoms, 3×3×3 k-mesh): 11 s (bands at 16 k-points) and 24 s (bands at 58 k-points) on 16 vCPUs (Intel Xeon).", "r²SCAN+rVV10+SOC single point with band energies, 2 runs (12 atoms, 12 k-points): 18 s (bands at 13 k-points) and 27 s (with a search for the band edges over many further k-points) on 16 vCPUs (Intel Xeon).", "Together these used 37 vCPU-minutes."]}}